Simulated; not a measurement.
{"formula": "CaPd2Au10", "space_group": "Fmmm", "property": "plasma frequency and Fermi velocity", "method": {"name": "r²SCAN", "program": "The DFT code and BoltzTraP2 26.3.1", "known_error": "In our tests on 28 metals, its plasma frequencies missed the measured ones by 13% in the median and were mostly too high, most of all in the magnets Fe and FeSn, at 1.7 and 2.6 times the measured."}, "notes": ["BoltzTraP2 interpolated the bands from 2835 irreducible k-points. The sums over the Fermi surface are at 300 K, without spin–orbit coupling. The plasma frequency is Drude's, unscreened. All electrons are taken to have one mean free path λ, which isn't calculated. Correlations that make electrons heavier are left out."], "values": {"plasma_frequency_eV": 5.03, "rms_fermi_velocity_1e5_m_per_s": 7.85, "resistivity_times_mean_free_path_1e-16_ohm_m2": 16.2, "lowest_plasma_frequency_eV": 4.39, "highest_plasma_frequency_eV": 5.41, "resistivity_times_mean_free_path_along_best_axis_1e-16_ohm_m2": 14.5, "resistivity_times_mean_free_path_along_worst_axis_1e-16_ohm_m2": 19.2}, "structure": {"cell": {"a": 5.685, "b": 12.989, "c": 13.167}, "sites": [["Ca", "4a", 0, 0, 0], ["Pd", "8e", 0.25, 0.25, 0], ["Au", "8d", 0.25, 0, 0.25], ["Au", "16m", 0, 0.1097, 0.3928], ["Au", "16m", 0, 0.1736, 0.1671]], "relaxed_in": "r²SCAN", "starting_structure": "a calculated one from the Alexandria database"}, "ground_state": {"method": "r²SCAN", "program": "dft", "energy_above_hull_meV_per_atom": 35, "magnetic_order": "none"}, "notes_on_the_results": {"notes": ["The plasma frequency is 5.41 eV along c, 5.22 along b and 4.39 along a, with a root mean square of 5.03. On their own k-mesh, these sums have 0.29 states per eV and atom at the Fermi level.", "The resistivity times λ is 14.5 × 10⁻¹⁶ Ω m² along c, 15.7 along b and 19.2 along a, with a harmonic mean of 16.2."]}, "run_times": {"this_property": ["r²SCAN single point with band energies, 13 runs (13 atoms, 180 k-points): from 15 s (bands at 69 k-points) to 57 s (bands at 709 k-points) on 16 vCPUs, summing to 7.3 min.", "BoltzTraP2, band interpolation and Boltzmann transport, 5 runs (13 atoms, 6 bands): from 7 s (160 irreducible k-points) to 51 s (2,835 irreducible k-points) on 4 vCPUs (AMD EPYC), summing to 90 s.", "Together these used 2.0 vCPU-hours."]}}